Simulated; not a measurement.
{"formula": "Na4P2O7", "space_group": "P2_12_12_1", "property": "elastic stiffness", "method": {"name": "r²SCAN, from the stresses under strains of about 1% with the atoms relaxed, at 0 K", "program": "dft", "known_error": "In our tests of r²SCAN on semiconductors and insulators without moments, the bulk modulus was typically 6% from the measured one (167 crystals), and the shear modulus 4%, mostly too high (57)."}, "notes": ["The constants are the independent ones, in Voigt's notation, with x along a and y in the plane of a and b.", "The first three moduli are a polycrystal's, as Hill's means of Reuss's and Voigt's bounds, and they give the sound speeds and the Debye temperature. The hydrostatic bulk modulus is a single crystal's, in the limit of zero pressure. The minimum conductivity is Cahill's estimate of what vibrations alone would carry in the same solid fully disordered, at high temperature, and isn't the crystal's.", "An elastically stable crystal can still have unstable vibrations.", "The remaining notes are on the crystal's structure and ground state.", "The gap in r²SCAN is typically 20 to 30% too narrow, by our tests."], "structure": {"cell": {"a": 5.37, "b": 9.304, "c": 13.445}, "sites": [["Na", "4a", 0.2094, 0.1677, 0.0819], ["Na", "4a", 0.2333, 0.5092, 0.9857], ["Na", "4a", 0.2451, 0.8804, 0.9039], ["Na", "4a", 0.2475, 0.5278, 0.7325], ["P", "4a", 0.2253, 0.8148, 0.1382], ["P", "4a", 0.2403, 0.1929, 0.8567], ["O", "4a", 0.0156, 0.1549, 0.9205], ["O", "4a", 0.0323, 0.8954, 0.3849], ["O", "4a", 0.0561, 0.3209, 0.351], ["O", "4a", 0.1545, 0.1376, 0.7463], ["O", "4a", 0.1717, 0.0717, 0.5683], ["O", "4a", 0.1758, 0.3352, 0.6169], ["O", "4a", 0.2044, 0.6476, 0.3515]], "relaxed_in": "r²SCAN", "starting_structure": "a measured one from the Crystallography Open Database"}, "values": {"bulk_modulus_GPa": 50.0, "shear_modulus_GPa": 26.5, "young_modulus_GPa": 67.6, "poisson_ratio": 0.27, "elastically_stable": true, "elastic_constants_GPa": {"C11": 83.0, "C12": 37.7, "C13": 15.2, "C22": 102, "C23": 26.7, "C33": 110, "C44": 27.7, "C55": 15.0, "C66": 26.2}, "density_g_per_cm3": 2.63, "hydrostatic_bulk_modulus_GPa": 49.5, "bulk_modulus_bounds_GPa": [49.5, 50.4], "shear_modulus_bounds_GPa": [24.9, 28.1], "universal_anisotropy_index": 0.66, "bulk_over_shear_modulus": 1.88, "young_moduli_along_x_y_z_GPa": [68.8, 81.3, 102], "linear_compressibilities_along_x_y_z_per_TPa": [8.61, 4.85, 6.74], "longitudinal_sound_speed_km_per_s": 5.7, "transverse_sound_speed_km_per_s": 3.18, "mean_sound_speed_km_per_s": 3.54, "debye_temperature_K": 449, "minimum_lattice_thermal_conductivity_W_per_m_K": 1.2}, "measured": ["Measured: density 2.5 g/cm³.", "Measured: density 2.53 g/cm³ (298 K).", "Measured: density 2.534 g/cm³ (298 K)."], "ground_state": {"method": "r²SCAN", "program": "dft", "energy_above_hull_meV_per_atom": 0, "magnetic_order": "none"}, "run_times": {"this_property": ["r²SCAN relaxation in a fixed cell for the elastic constants, 7 runs (52 atoms, 36 k-points): from 33 s (2 steps) to 70 s (6 steps) on 16 vCPUs, summing to 6.5 min."]}}